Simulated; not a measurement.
{"formula": "KNiAsF6", "space_group": "P3", "property": "refractive index and optical absorption", "method": {"name": "r²SCAN+U by independent particles, moved to HSE06's gap, without excitons, local fields, phonons or spin–orbit coupling", "program": "dft", "known_error": "We have no test on magnets, and in our tests on 54 other crystals with direct gaps over 1.2 eV, it missed the refractive index measured below the gap by 3% on average."}, "notes": ["In a magnet one shift for all transitions is crude, and those within an ion's own shell, which colour many such crystals, are missing.", "The onsets share the error of HSE06's gap. In our tests on 44 magnetic insulators of 3d metals, HSE06 missed the measured gap, mostly an edge of absorption, by 0.7 eV on average, and was usually too wide.", "The remaining notes are on the crystal's structure and ground state.", "In our tests on five chlorides and bromides, the gap in r²SCAN with a U was up to 1.5 eV too narrow. We have tested no fluoride, whose gap may be several eV too narrow.", "r²SCAN+U can choose the wrong magnetic order, or give one to a crystal that really has none."], "caution": "The crystal's structure or ground state is in some doubt; see the notes after the results.", "structure": {"cell": {"a": 5.524, "c": 5.307}, "sites": [["K", "1a", 0, 0, 0], ["Ni", "1b", "1/3", "2/3", 0.4709], ["As", "1c", "2/3", "1/3", 0.4919], ["F", "3d", 0.0481, 0.3434, 0.6494], ["F", "3d", 0.4337, 0.3963, 0.2695]], "relaxed_in": "r²SCAN+U (U = 2.4 eV on Ni)", "starting_structure": "a calculated one from the Alexandria database"}, "values": {"refractive_index_at_long_wavelengths": 1.54, "electronic_permittivity": 2.37, "refractive_index_at_589_nm": 1.56, "refractive_index_at_589_nm_by_polarisation": {"across c": 1.58, "along c": 1.51}, "birefringence_at_long_wavelengths": 0.066, "birefringence_at_589_nm": 0.072, "abbe_number": 45, "onset_of_direct_absorption_at_1_per_μm_eV": 5.57, "onset_above_band_gap_eV": 0.04, "onset_of_direct_absorption_at_10_per_μm_eV": 6.68, "direct_absorption_at_589_nm_per_μm": 0, "efficiency_of_an_ideal_solar_cell_0.5_μm_thick_by_direct_absorption_percent": 0.0}, "ground_state": {"method": "r²SCAN+U", "program": "dft", "energy_above_hull_meV_per_atom": 139, "magnetic_order": "ferromagnetic", "kind_of_order_is_decided_in_this_method": false}, "notes_on_the_results": {"notes": ["Every transition is moved up by 1.17 eV, which makes the least direct gap 5.57 eV, as in HSE06. The band gap in HSE06 is 5.53 eV, and without phonons nothing is absorbed between the two.", "The transition across r²SCAN+U's least direct gap, at L, is weak: its Kane energy 2|p|²/m is 0.07 eV, as a mean over polarisations (0.08 across c and 0.05 along c). The first transition at that point whose mean Kane energy is 1 eV or more lies 1.48 eV higher.", "Up to 13 eV, the mean ε₂, smoothed by 0.1 eV, has 6 peaks, of which the lowest in energy and the most prominent are 2.8 at 7.0 eV, 3.1 at 7.4 eV, 1.8 at 8.5 eV and 2.7 at 9.6 eV.", "The remaining notes are on the crystal's structure and ground state.", "The magnetic order is undecided, since the lowest states are too close to rank with confidence.", "The gap depends on the order: in r²SCAN+U and on the same k-points, another state, with opposed spins and no net moment, has a gap that is 0.09 eV wider."]}, "run_times": {"this_property": ["HSE06 single point with band energies (9 atoms, 4×4×4 k-mesh, bands at 1 k-point, spin-polarised): 45 s on 16 vCPUs (Intel Xeon).", "r²SCAN+U single point with independent-particle optics (9 atoms, 324 k-points, 78 bands, k·p interpolation between the k-points, spin-polarised): 2.5 min on 4 vCPUs (Intel Xeon).", "r²SCAN+U single point with independent-particle optics (9 atoms, 324 k-points, 1 k-point for the optics, 22 empty bands, spin-polarised): 2.2 min on 4 vCPUs (Intel Xeon).", "Together these used 31 vCPU-minutes."]}}